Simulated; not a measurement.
{"formula": "LiSr3Bi2H", "space_group": "Pnma", "property": "relaxed structure and formation energy", "method": {"name": "r²SCAN+rVV10", "program": "our DFT code"}, "notes": ["A learned potential took the relaxation's first steps, and DFT finished it. No distortion of lower symmetry was looked for, except any that an order of spins or orbitals brings, so the crystal may be unstable against one.", "The values with spin–orbit coupling rest on a further run, with no atom moved. All the others leave it out. In our tests on six compounds, our DFT code and VASP differed by 0.01 eV per atom on average in the coupling's effect on the formation energy.", "The hull is built from a list of measured and predicted phases of these elements, in the same method. Most of those were relaxed by a learned potential and then loosely by DFT, which in a few left the potential's cell as it was.", "Without spin–orbit coupling, which lowers free atoms of Tl, Pb, Bi and Po, the cohesive energy is too high.", "A label such as Sr1 counts that element's sites, in the structure's order.", "The formation energy is relative to bcc Li, fcc Sr (ferromagnetic in r²SCAN+rVV10, unlike the real metal; the moments lower that metal by about 8 meV per Sr atom), rhombohedral Bi and H₂ molecules.", "Our list of phases has no other structure of this formula, so none was compared.", "Without spin–orbit coupling, the gap in r²SCAN+rVV10 of a compound of Pb, Bi or Po can be far wider than the real one, as it is in PbTe and Bi₂Te₃.", "With spin–orbit coupling a gap in r²SCAN+rVV10 is usually too narrow, so it needn't be nearer the real one than the gap without."], "values": {"formation_energy_eV_per_atom": -1.018, "energy_above_hull_meV_per_atom": 0, "cohesive_energy_eV_per_atom": 3.14, "band_gap_eV": 1.36, "gap_is_direct": false, "least_direct_gap_eV": 1.68, "density_g_per_cm3": 5.67, "volume_Å3_per_atom": 28.83, "magnetic_order": "none", "formation_energy_with_spin_orbit_eV_per_atom": -1.0, "band_gap_with_spin_orbit_eV": 1.01, "least_direct_gap_with_spin_orbit_eV": 1.34, "dimensions_of_bonding": 3, "is_polar": false, "nearest_neighbours_Å": {"Li–H": 2.14, "Sr–H": 2.57, "Li–Bi": 2.85}, "neighbours": {"Li": "1 H at 2.14 Å and 3 Bi (1 at 2.85 and 2 at 2.86 Å) [LiHBi₃, with angles of 92, 100, 114 and 121°]", "Sr1": "1 H at 2.57 Å, 1 Li at 3.21 Å and 5 Bi (2 at 3.40, 1 at 3.50 and 2 at 3.58 Å)", "Sr2": "2 H at 2.63 Å (131° apart), 2 Li at 3.18 Å and 4 Bi (1 at 3.36, 1 at 3.43 and 2 at 3.55 Å) [1 more Bi at 4.16 Å]", "Sr3": "1 H at 2.72 Å and 5 Bi (4 at 3.46 and 1 at 3.48 Å)", "Bi1": "1 Li at 2.85 Å and 7 Sr at 3.40 to 3.55 Å [1 more Sr at 4.16 Å]", "Bi2": "2 Li at 2.86 Å (114° apart) and 7 Sr at 3.36 to 3.58 Å", "H": "1 Li at 2.14 Å and 4 Sr (1 at 2.57, 2 at 2.63 and 1 at 2.72 Å) [HLiSr₄ trigonal bipyramid]"}, "shortest_distances_of_other_pairs_Å": {"Sr–Sr": 3.96}, "lowest_mixture_of_other_formulas": [{"formula": "Sr2BiH", "space_group": "P4/nmm", "share_of_atoms": 0.571, "formation_energy_eV_per_atom": -1.006, "structure_is_by_analogy": true}, {"formula": "LiSrBi", "space_group": "Pnma", "share_of_atoms": 0.429, "formation_energy_eV_per_atom": -1.011, "structure_is_from": "the Materials Project"}], "energy_above_that_mixture_meV_per_atom": -10}, "structure": {"cell": {"a": 12.86, "b": 4.785, "c": 13.116}, "sites": [["Li", "4c", 0.1364, 0.25, 0.1432], ["Sr", "4c", 0.0602, 0.25, 0.3764], ["Sr", "4c", 0.2155, 0.25, 0.7103], ["Sr", "4c", 0.3652, 0.25, 0.4377], ["Bi", "4c", 0.3131, 0.25, 0.0127], ["Bi", "4c", 0.4803, 0.25, 0.6775], ["H", "4c", 0.2322, 0.25, 0.2766]], "relaxed_in": "r²SCAN+rVV10", "before_relaxation": {"source": "a guess, made by putting other elements into another crystal's structure, and relaxing or resizing it with learned potentials", "space_group": "Pnma", "cell": {"a": 12.927, "b": 4.807, "c": 13.25}, "sites": [["Li", "4c", 0.1349, 0.25, 0.1416], ["Sr", "4c", 0.061, 0.25, 0.3763], ["Sr", "4c", 0.2153, 0.25, 0.7092], ["Sr", "4c", 0.3645, 0.25, 0.4377], ["Bi", "4c", 0.3134, 0.25, 0.0135], ["Bi", "4c", 0.4805, 0.25, 0.6772], ["H", "4c", 0.2332, 0.25, 0.2779]]}}, "notes_on_the_results": {"notes": ["The relaxed crystal is itself among the listed phases, one built by analogy with a form of LiSr₃As₂H.", "No moments survive from a start with parallel spins.", "The band gap is indirect, from Γ to the zone-boundary point k = (0, 0.5, 0.5). The least direct gap lies at Γ. Here k is in the reciprocal axes of the conventional cell."], "on_the_method": {"known_error": "On compounds with a large volume per atom in our tests, it missed measured formation enthalpies by 0.06 eV per atom and volumes by 1.7% on average. Its competing phases and elements may have used any of our builds. Put on one zero, their energies agreed within 0.13 meV per atom in nine of ten, but about one magnetic run in fifty ended in another state."}}, "run_times": {"relaxation_and_ground_state": ["The learned potential PET-MAD, first guess at the structure, which DFT may not use (28 atoms): 10 s on 4 vCPUs (AMD EPYC).", "Our DFT code, r²SCAN+rVV10 single point, 2 runs (28 atoms): 23 s (48 k-points) and 25 s (12 k-points, spin-polarised) on 16 vCPUs (Intel Xeon).", "Our DFT code, r²SCAN+rVV10 single point (28 atoms, 8 k-points): 12 s on 4 vCPUs (Intel Xeon).", "Our DFT code, r²SCAN+rVV10 relaxation (28 atoms, 12 k-points, 5 steps): 15 s on 16 vCPUs (Intel Xeon).", "Our DFT code, r²SCAN+rVV10 single point with band energies, 2 runs (28 atoms, 12 k-points): 23 s (bands at 15 k-points) and 34 s (bands at 45 k-points) on 16 vCPUs (Intel Xeon).", "Our DFT code, r²SCAN+rVV10+SOC single point with band energies, 2 runs (28 atoms, 8 k-points): 48 s (bands at 11 k-points) and 53 s (with a search for the band edges over many further k-points) on 16 vCPUs (Intel Xeon).", "Together these used 60 vCPU-minutes."]}}